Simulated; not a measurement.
{"formula": "Ca2AuAl7", "space_group": "P-4m2", "property": "plasma frequency and Fermi velocity", "method": {"name": "r²SCAN", "program": "The DFT code and BoltzTraP2 26.3.1", "known_error": "In our tests on 28 metals, its plasma frequencies missed the measured ones by 13% in the median and were mostly too high, most of all in the magnets Fe and FeSn, at 1.7 and 2.6 times the measured."}, "notes": ["BoltzTraP2 interpolated the bands from 654 irreducible k-points. The sums over the Fermi surface are at 300 K, without spin–orbit coupling. The plasma frequency is Drude's, unscreened. All electrons are taken to have one mean free path λ, which isn't calculated. Correlations that make electrons heavier are left out."], "caution": "The crystal's structure or ground state is in some doubt; see the notes after the results.", "structure": {"cell": {"a": 4.248, "c": 11.363}, "sites": [["Ca", "2g", 0, 0.5, 0.2423], ["Au", "1a", 0, 0, 0], ["Al", "1b", 0.5, 0.5, 0], ["Al", "1c", 0.5, 0.5, 0.5], ["Al", "1d", 0, 0, 0.5], ["Al", "2g", 0, 0.5, 0.6411], ["Al", "2g", 0, 0.5, 0.8667]], "relaxed_in": "r²SCAN", "starting_structure": "a calculated one from the Alexandria database"}, "values": {"plasma_frequency_eV": 4.17, "rms_fermi_velocity_1e5_m_per_s": 8.44, "resistivity_times_mean_free_path_1e-16_ohm_m2": 24.8, "lowest_plasma_frequency_eV": 1.7, "highest_plasma_frequency_eV": 4.96, "resistivity_times_mean_free_path_along_best_axis_1e-16_ohm_m2": 17.8, "resistivity_times_mean_free_path_along_worst_axis_1e-16_ohm_m2": 118}, "ground_state": {"method": "r²SCAN", "program": "dft", "energy_above_hull_meV_per_atom": 54, "magnetic_order": "none"}, "notes_on_the_results": {"notes": ["The plasma frequency is 4.96 eV in the ab plane and 1.70 along c, with a root mean square of 4.17. On their own k-mesh, these sums have 0.19 states per eV and atom at the Fermi level.", "The resistivity times λ is 17.8 × 10⁻¹⁶ Ω m² in the ab plane and 118 along c, with a harmonic mean of 24.8.", "The remaining notes are on the crystal's structure and ground state.", "The crystal lies 54 meV per atom above another structure of this formula, one built by analogy with a form of Ca₂AuGa₇, in space group P4mm."]}, "run_times": {"this_property": ["r²SCAN single point with band energies (10 atoms, 256 k-points, bands at 50 k-points): 31 s on 4 vCPUs (Intel Xeon).", "r²SCAN single point with band energies, 6 runs (10 atoms, 256 k-points): from 10 s (bands at 105 k-points) to 28 s (bands at 320 k-points) on 16 vCPUs (Intel Xeon), summing to 1.9 min.", "BoltzTraP2, band interpolation and Boltzmann transport, 4 runs (10 atoms, 6 bands): from 5 s (50 irreducible k-points) to 8 s (654 irreducible k-points) on 4 vCPUs (AMD EPYC), summing to 26 s.", "Together these used 34 vCPU-minutes."]}}